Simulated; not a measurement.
{"formula": "Pt12Zn3Ge", "space_group": "P4/mmm", "property": "orbital make-up of the electronic states", "method": {"name": "r²SCAN, with Löwdin's projections of the states", "program": "our DFT code", "known_error": "In our tests on 61 crystals, our DFT code and VASP agreed within 0.05 eV on a centre and 1 point on a share nine times in ten, but another choice of orbitals often changes a share by 10 to 60% of itself, and typically moves a centre by 0.1 eV, or by 0.3 for an early metal's d and 0.7 for a metal's p."}, "notes": ["Our DFT code projects the states on free atoms' orbitals, made orthogonal by Löwdin's method, and our own script averages over energy, so counts and shares are approximate.", "A shell's centre is the mean energy of the middle 80% of its filled states, over all its element's atoms, and its marks are the means around their 10% and 90% points. Its count includes its share of the bonds, so a formally empty shell has one too.", "In our tests against measurement (in arXiv:1505.05245 and arXiv:2007.11150), r²SCAN put the d states of Zn and Cd 1.6 to 3.2 eV too high.", "Energies are from the Fermi level, and states are counted down to −12 eV, or −17 for Zn 3d, Ge 4s and Ge 4p. A shell may have gaps between its marks, so its centre is a mean and needn't be a level. Weight in a distant band can pull a mark far out, and the centre too.", "Densities of states are of both spins, and are converged to about 5%, except beside narrow peaks and in dips. Those at the Fermi level are averaged over about 0.1 eV, so beside a steep edge they take in its tail.", "The rest of the states lies in shells that aren't named, such as most elements' outer s, or in no orbital, as between the atoms. Most metals' empty p shells aren't projected on, so their neighbours' counts and shares take in part of that weight.", "These states are calculated without spin–orbit coupling, which would split Pt 5d."], "structure": {"cell": {"a": 3.895, "c": 15.684}, "sites": [["Pt", "1a", 0, 0, 0], ["Pt", "1b", 0, 0, 0.5], ["Pt", "2g", 0, 0, 0.2493], ["Pt", "4i", 0, 0.5, 0.1244], ["Pt", "4i", 0, 0.5, 0.3732], ["Zn", "1c", 0.5, 0.5, 0], ["Zn", "2h", 0.5, 0.5, 0.2475], ["Ge", "1d", 0.5, 0.5, 0.5]], "relaxed_in": "r²SCAN", "starting_structure": "a calculated one from the Alexandria database"}, "values": {"filled_shells": {"Pt 5d": {"electrons_per_atom": 9.0, "centre_eV": -3.38, "lower_mark_eV": -6.1, "upper_mark_eV": -1.1}, "Zn 3d": {"electrons_per_atom": 10.0, "centre_eV": -7.07, "lower_mark_eV": -7.4, "upper_mark_eV": -5.8}, "Ge 4s": {"electrons_per_atom": 1.6, "centre_eV": -8.57, "lower_mark_eV": -11.4, "upper_mark_eV": -1.0}, "Ge 4p": {"electrons_per_atom": 2.6, "centre_eV": -5.36, "lower_mark_eV": -7.8, "upper_mark_eV": -1.8}}, "states_at_the_fermi_level_per_eV_per_atom": 0.82, "mean_states_per_eV_per_atom_in_ranges_from_the_fermi_level": {"−1.5 to 0 eV": 0.91, "−0.3 to 0 eV": 0.75, "0 to 0.3 eV": 0.7, "0 to 1.5 eV": 0.32}, "shares_at_the_fermi_level_percent": {"Pt 5d": 81, "Ge 4p": 1, "Ge 4s": 1, "the rest": 17}, "states_at_the_fermi_level_per_eV_per_atom_of_its_element": {"Pt 5d": 0.88, "Zn 3d": 0.017, "Ge 4s": 0.093, "Ge 4p": 0.17}}, "ground_state": {"method": "r²SCAN", "program": "our DFT code", "energy_above_hull_meV_per_atom": 21, "magnetic_order": "none"}, "notes_on_the_results": {"notes": ["Within 1.5 eV of the Fermi level the density of states, per eV and atom and averaged over about 0.1 eV, is highest (1.64) at the lower end of that range. Within 1.5 eV of the Fermi level it is lowest (0.092) at +0.95 eV."]}, "run_times": {"this_property": ["Our DFT code, r²SCAN single point with density of states (16 atoms, 243 k-points, 1,445-point k-mesh for the density of states): 24 s on 16 vCPUs (AMD EPYC)."]}}